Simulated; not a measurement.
{"formula": "VS2", "space_group": "P-3m1", "property": "pair of antisites", "of": {"defect": "S and V on each other's sites", "ends_as": "another defect, in which an exchanged atom lies far from the site that it was given", "charge": 0}, "method": {"name": "r²SCAN+rVV10 supercell, relaxed in a fixed cell", "program": "dft", "known_error": "It wasn't checked against measurement; in seven tests a larger cell changed it by up to 0.34 eV, and may change it by more where the two atoms aren't neighbours or leave their sites."}, "notes": ["Those differ slightly, which adds to the error of any difference between the runs, and can by itself fail a check.", "Two nearby atoms of unlike elements, from among S and V, were exchanged in a ferromagnetic supercell of 54 atoms that repeats every 9.8 Å, and all atoms were relaxed in the fixed cell.", "The remaining notes are on the crystal's structure and ground state.", "A real form can lie above another if it is made at high pressure or temperature. DFT can also misrank two forms, as r²SCAN puts rutile above anatase, and hcp Co above bcc.", "r²SCAN+rVV10 can give a metal moments that are too large, or that the real one lacks, and can choose the wrong order."], "caution": "The crystal's structure or ground state is in some doubt; see the notes after the results.", "structure": {"cell": {"a": 3.257, "c": 5.747}, "sites": [["V", "1a", 0, 0, 0], ["S", "2d", "1/3", "2/3", 0.2472]], "relaxed_in": "r²SCAN+rVV10", "starting_structure": "a calculated one from the Materials Project"}, "values": {"energy_to_exchange_two_nearby_atoms_eV": 3.15}, "ground_state": {"method": "r²SCAN+rVV10", "program": "dft", "energy_above_hull_meV_per_atom": 27, "magnetic_order": "ferromagnetic", "kind_of_order_is_decided_in_this_method": false}, "notes_on_the_results": {"notes": ["The cheapest pair is S–V (4.02 Å), whose exchange takes 3.15 eV.", "The exchanged V ends 2.6 Å from the site that it was given, so the energy is that of what the swap turns into, and not of a plain pair of antisites. The distances that shorten by 0.4 Å or more, to under 3.6 Å, are 1 S–V from 4.75 to 2.29 Å, 2 S–V from 3.46 to 2.35 Å, 2 S–V from 3.26 to 2.41 Å and 1 V–V from 4.72 to 2.92 Å. One V atom moves by 2.6 Å.", "The exchanged atoms' moments: V +1.7 μB, against +1.0 on its own site. Each is counted in a sphere whose size follows the atom's shortest bond, so part of a change can come from that. It changes the crystal's net moment by −0.07 μB.", "The swap is set against the supercell relaxed without it, which lies 0.19 eV under the undistorted crystal. A learned potential (PET-OMat) gave DFT its first guesses, and found no other low minimum by pushing the atoms around this pair, leaving aside any in which it goes back. Also relaxed: S–V (2.36 Å), 0.37 eV higher. The relaxation kept any symmetry that the pair has, which may be all that stops its atoms from going back.", "The remaining notes are on the crystal's structure and ground state.", "Another structure of this formula, one from the Materials Project in space group P6_3/mmc, lies 13 meV per atom below the crystal.", "The magnetic order is undecided, since the lowest states are too close to rank with confidence.", "The V ions lie on a symmetry axis and, by a rough count from the net moment, may have their d level partly filled, and no run started from a Jahn–Teller distortion that alternates from ion to ion. So r²SCAN+rVV10 could have missed a gap that needs such a distortion, or an order of the orbitals or charges.", "The ground state's bands, in r²SCAN+rVV10, touch or overlap only slightly, and that functional can close a real gap."]}, "run_times": {"this_property": ["The learned potential PET-OMat, relaxations of a supercell with an antisite pair, 2 runs (54 atoms, 1 defect position): 25 to 72 s each on 16 vCPUs (AMD EPYC).", "r²SCAN+rVV10 relaxation in a fixed cell, 3 runs (54 atoms, 18 k-points, spin-polarised): from 96 s (7 steps) to 5.3 min (18 steps) on 16 vCPUs (AMD EPYC), summing to 8.7 min.", "r²SCAN+rVV10 single point, 7 runs (spin-polarised): from 26 s (3 atoms, 2,592 k-points) to 5.2 min (54 atoms, 144 k-points) on 16 vCPUs (AMD EPYC), summing to 21 min.", "r²SCAN+rVV10 single point (3 atoms, 324 k-points, spin-polarised): 13 s on 4 vCPUs (AMD EPYC).", "r²SCAN+rVV10 relaxation in a fixed cell, with its SCF unconverged (54 atoms, 18 k-points, spin-polarised, 6 steps): 24 min on 16 vCPUs (AMD EPYC).", "r²SCAN+rVV10 relaxation in a fixed cell (54 atoms, 18 k-points, spin-polarised, 12 steps): 54 min on 32 vCPUs (AMD EPYC).", "Together these used 43 vCPU-hours.", "Its runs, timed or not, include those on the perfect crystal."]}}